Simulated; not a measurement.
{"formula": "MoFe4Rh", "space_group": "F-43m", "property": "orbital make-up of the electronic states", "method": {"name": "r²SCAN, with Löwdin's projections of the states", "program": "our DFT code", "known_error": "In our tests on 61 crystals, our DFT code and VASP agreed within 0.05 eV on a centre and 1 point on a share nine times in ten, but another choice of orbitals often changes a share by 10 to 60% of itself, and typically moves a centre by 0.1 eV, or by 0.3 for an early metal's d and 0.7 for a metal's p."}, "notes": ["Our DFT code projects the states on free atoms' orbitals, made orthogonal by Löwdin's method, and our own script averages over energy, so counts and shares are approximate.", "A shell's centre is the mean energy of the middle 80% of its filled states, over all its element's atoms, and its marks are the means around their 10% and 90% points. Its count includes its share of the bonds, so a formally empty shell has one too.", "Energies are from the Fermi level, and states are counted down to −12 eV, or −17 for Mo 4d. A shell may have gaps between its marks, so its centre is a mean and needn't be a level. Weight in a distant band can pull a mark far out, and the centre too.", "Densities of states are of both spins, and are converged to about 5%, except beside narrow peaks and in dips. Those at the Fermi level are averaged over about 0.1 eV, so beside a steep edge they take in its tail.", "The rest of the states lies in shells that aren't named, such as most elements' outer s, or in no orbital, as between the atoms. Most metals' empty p shells aren't projected on, so their neighbours' counts and shares take in part of that weight.", "The remaining notes are on the crystal's structure and ground state.", "r²SCAN puts the magnetic metals Cr, Fe and Co too low in energy beside many of their compounds, so one that has been made can seem unstable, most of all where that element is among its competing phases.", "r²SCAN can give a metal moments that are too large, or that the real one lacks, and can choose the wrong order."], "values": {"filled_shells": {"Mo 4d": {"electrons_per_atom": 5.3, "centre_eV": -2.72, "lower_mark_eV": -4.9, "upper_mark_eV": -0.5}, "Fe 3d": {"electrons_per_atom": 6.7, "centre_eV": -2.61, "lower_mark_eV": -4.7, "upper_mark_eV": -0.7}, "Rh 4d": {"electrons_per_atom": 8.3, "centre_eV": -2.67, "lower_mark_eV": -4.7, "upper_mark_eV": -0.7}}, "states_at_the_fermi_level_per_eV_per_atom": 0.79, "mean_states_per_eV_per_atom_in_ranges_from_the_fermi_level": {"−1.5 to 0 eV": 1.3, "−0.3 to 0 eV": 1.09, "0 to 0.3 eV": 0.68, "0 to 1.5 eV": 0.82}, "shares_at_the_fermi_level_percent": {"Fe 3d": 53, "Mo 4d": 24, "Rh 4d": 15, "the rest": 7}, "states_at_the_fermi_level_per_eV_per_atom_of_its_element": {"Mo 4d": 1.14, "Fe 3d": 0.63, "Rh 4d": 0.71}}, "structure": {"cell": {"a": 6.713}, "sites": [["Mo", "4a", 0, 0, 0], ["Fe", "16e", 0.6254, 0.6254, 0.6254], ["Rh", "4c", 0.25, 0.25, 0.25]], "relaxed_in": "r²SCAN", "starting_structure": "a calculated one from the Alexandria database"}, "ground_state": {"method": "r²SCAN", "program": "our DFT code", "energy_above_hull_meV_per_atom": 173, "magnetic_order": "ferrimagnetic"}, "notes_on_the_results": {"notes": ["Within 1.5 eV of the Fermi level the density of states, per eV and atom and averaged over about 0.1 eV, is highest (2.16) at −1.35 eV. Within 1.5 eV of the Fermi level it is lowest (0.52) at +0.60 eV."]}, "run_times": {"this_property": ["Our DFT code, r²SCAN single point with density of states (6 atoms, 9×9×9 k-mesh, 17×17×17 k-mesh for the density of states, spin-polarised): 96 s on 4 vCPUs (Intel Xeon)."]}}